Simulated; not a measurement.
{"formula": "PdV3O9", "space_group": "C2/c", "property": "band gap", "method": {"name": "HSE06, without phonons or spin–orbit coupling", "program": "dft", "known_error": "In our one test on a magnet of a 4d or 5d metal HSE06's gap was about 2 eV wider than the measured one, and in 44 magnetic insulators of 3d metals it missed by 0.7 eV on average."}, "notes": ["Whether the gap is direct is judged in the zone of the magnetic cell, which is twice as large as the crystal's primitive cell and folds its bands.", "The remaining notes are on the crystal's structure and ground state.", "r²SCAN can choose the wrong magnetic order, or give one to a crystal that really has none."], "caution": "Some of these results are doubtful; see the notes after them.", "values": {"band_gap_eV": 1.62, "gap_type": "direct", "least_direct_gap_eV": 1.62, "sizes_of_the_largest_moments_within_atomic_spheres_μB": {"Pd": 0.59}}, "structure": {"cell": {"a": 13.896, "b": 7.063, "c": 9.958, "beta": 125.1}, "sites": [["Pd", "4c", 0.25, 0.25, 0], ["V", "4e", 0, 0.4849, 0.25], ["V", "8f", 0.1191, 0.1125, 0.1762], ["O", "4a", 0, 0, 0], ["O", "8f", 0.0705, 0.34, 0.1895], ["O", "8f", 0.0981, 0.3818, 0.9106], ["O", "8f", 0.1572, 0.0107, 0.8387], ["O", "8f", 0.238, 0.1303, 0.1708]], "relaxed_in": "r²SCAN", "starting_structure": "a calculated one from the Alexandria database"}, "ground_state": {"method": "r²SCAN", "program": "dft", "energy_above_hull_meV_per_atom": 41, "band_gap_eV": 0.51, "magnetic_order": "antiferromagnetic"}, "notes_on_the_results": {"notes": ["HSE06 can hold up moments and open a false gap in a compound of a 4d or 5d metal that is really a metal, as many ruthenates and molybdates are."]}, "run_times": {"this_property": ["HSE06 single point with band energies (52 atoms, 12 k-points, bands at 6 k-points, spin-polarised): 1.9 min on 32 vCPUs (AMD EPYC)."]}}